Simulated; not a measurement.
{"formula": "Rb2RuBr2Cl4", "space_group": "I4/mmm", "property": "magnetic ground state among collinear orders", "method": {"name": "r²SCAN+rVV10", "program": "dft", "known_error": "On insulators without a U in our tests, it told rightly whether a magnet has a net moment or is an antiferromagnet in 124 of 135, missed measured ordered moments by 0.4 μB on average, and gave an order to 9 of 22 that really have none. Its competing phases and elements may have used any of our builds. Put on one zero, their energies agreed within 0.13 meV per atom in nine of ten, but about one magnetic run in fifty ended in another state."}, "notes": ["The moments are spins alone, and a site's is that within a sphere whose radius is about 0.4 of its atom's shortest bond. That holds only a third to three quarters of a 4d or 5d ion's spin.", "Without a U, the gap in r²SCAN+rVV10 of a compound with moments on an open d shell can be several times too narrow."], "caution": "Some of these results are doubtful; see the notes after them.", "structure": {"cell": {"a": 7.066, "c": 10.043}, "sites": [["Rb", "4d", 0, 0.5, 0.25], ["Ru", "2a", 0, 0, 0], ["Br", "4e", 0, 0, 0.2488], ["Cl", "8h", 0.2335, 0.2335, 0]], "relaxed_in": "r²SCAN+rVV10", "starting_structure": "a calculated one from the Alexandria database"}, "values": {"magnetic_order": "antiferromagnetic", "kind_of_order_is_decided_in_this_method": true, "net_moment_μB_per_formula_unit": 0.0, "site_moments_μB": {"Ru": [1.36, -1.36], "Cl": [0.05, -0.05]}, "list_of_orders_from_another_structure_or_filling": [{"order": "the ground state's order (spins opposed in half of the Ru–Ru pairs at 7.05 Å and half at 7.08 Å)", "energy_meV_per_magnetic_atom": -50}, {"order": "spins opposed in half of the Ru–Ru pairs at 7.05 Å and all at 7.08 Å", "energy_meV_per_magnetic_atom": -16.1}, {"order": "parallel spins", "energy_meV_per_magnetic_atom": 0}, {"order": "spins opposed in all of the Ru–Ru pairs at 7.05 Å and none at 7.08 Å", "energy_meV_per_magnetic_atom": 88}]}, "ground_state": {"method": "r²SCAN+rVV10", "program": "dft", "energy_above_hull_meV_per_atom": 3}, "notes_on_the_results": {"notes": ["By their coarse meshes of k-points, the list's energies can be several meV off.", "Spins are opposed in half of the Ru–Ru pairs at 7.07 Å and in half at 7.08 Å. The spins form alternating (101) layers, 5.8 Å apart. With its spins parallel, the net moment is 2.00 μB per formula unit, which counts the spin outside the spheres too.", "This is the lowest state found from seven collinear starts. The list's distances and energies, per Ru, are from rougher runs with fewer k-points, on the structure to which parallel spins first relaxed. With the two compared states relaxed and with the full k-points, this state lies 1.1 meV per Ru below parallel spins. The list leaves out the state without moments, which lies at +552.", "Parallel spins gain 53 meV per Ru on leaving the crystal's symmetry, under which the electrons share a degenerate level's orbitals equally. That comes from filling some of those orbitals rather than others, together with the distortion, and mostly from the filling if the atoms hardly move. The comparison of the orders allows for it.", "The list is from before parallel spins gained 53 meV per Ru, so its differences hold much of that gain, and aren't couplings of the spins.", "The ground state leaves out spin–orbit coupling, which is strong on Ru, and can change or remove the moments, and with them the order and any gap."]}}